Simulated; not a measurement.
{"formula": "Y2Hf2O7", "space_group": "Fd-3m", "property": "spin–orbit splittings at the band edges", "method": {"name": "r²SCAN with spin–orbit coupling", "program": "dft", "known_error": "In our tests on 11 semiconductors with no atom heavier than tellurium, r²SCAN's split-off energies were typically 5% under the measured ones (in Carrier and Wei, arXiv:cond-mat/0403409), while its gaps are usually too narrow, and its spin splittings have had only one test against measurement (Sakano et al., arXiv:1205.3005)."}, "notes": ["The bands, and so the gap, were made self-consistent with spin–orbit coupling, with no atom moved.", "The crystal has an inversion, which with time reversal keeps every level twofold, so no band's spins are split.", "The remaining notes are on the crystal's structure and ground state.", "The gap in r²SCAN is typically 20 to 30% too narrow, by our tests."], "structure": {"origin_choice": 2, "cell": {"a": 10.457}, "sites": [["Y", "16c", 0, 0, 0], ["Hf", "16d", 0.5, 0.5, 0.5], ["O", "8a", 0.125, 0.125, 0.125], ["O", "48f", 0.4117, 0.125, 0.125]], "relaxed_in": "r²SCAN", "starting_structure": "a calculated one from the Materials Project"}, "values": {"r²SCAN_gap_without_the_coupling_eV": 3.76, "r²SCAN_gap_with_the_coupling_eV": 3.69, "valence_top_at": "Γ", "conduction_bottom_at": "Γ", "valence_split_off_energy_eV": 0.19, "valence_spin_splitting_meV": 0, "valence_spin_splitting_coefficient_α_eV_Å": 0, "conduction_spin_splitting_meV": 0, "conduction_spin_splitting_coefficient_α_eV_Å": 0}, "ground_state": {"method": "r²SCAN", "program": "dft", "energy_above_hull_meV_per_atom": 34, "magnetic_order": "none"}, "notes_on_the_results": {"notes": ["Without the coupling, the valence edge at Γ is a threefold level. With it, the edge there is fourfold, counting spins, and a twofold level lies 192 meV lower, which is the split-off energy.", "Without the coupling, the conduction edge isn't a threefold level that lies clear of the other bands, so it gets no split-off energy."]}, "run_times": {"this_property": ["r²SCAN+SOC single point with band energies (22 atoms, 3×3×3 k-mesh, with a search for the band edges): 54 s on 16 vCPUs (AMD EPYC)."]}}